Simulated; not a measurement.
{"formula": "Hf2Se3S", "space_group": "Pmn2_1", "property": "one free layer's structure and bands, and the energy to peel it off the crystal", "method": {"name": "r²SCAN+rVV10, with HSE06 for the gap that is marked so", "program": "dft", "known_error": "In our tests its exfoliation energies lay within the wide scatter of measurements for three crystals and 35% under the one measurement for a fourth, the gaps of 11 monolayers were on average a fifth narrower than tunnelling spectra give on a substrate (which itself narrows them), and the ionisation energies of three dichalcogenides were within 0.15 eV of the usual values on a substrate, so that with the narrow gaps their affinities came out 0.4 to 0.6 eV too large, while wide-gap BN's ionisation energy was 1.5 eV too small. Those tests were all without HSE06."}, "notes": ["The layer is polar, so its ionisation energies and affinities are for its lower face and then its upper one, by the heights in its structure.", "The layer's other figures leave out spin–orbit coupling.", "The shortest contact between the crystal's layers is Se–Se.", "The layer was relaxed with about 14 Å of vacuum between its images, keeping its symmetry, and wasn't tested for distortions or unstable vibrations. Its cell is converged to about 0.3% by its stress, with any steps made between relaxations in fixed cells.", "The space group and the ground state are the bulk crystal's, as are the sizes of the errors in the later notes, though their warnings about the method hold for the layer too.", "The remaining notes are on the crystal's structure and ground state.", "With spin–orbit coupling a gap in r²SCAN+rVV10 is usually too narrow, so it needn't be nearer the real one than the gap without."], "caution": "Some of these results are doubtful; see the notes after them.", "values": {"exfoliation_energy_meV_per_Å2": 17.2, "exfoliation_energy_meV_per_atom": 69, "layer_band_gap_eV": 0.97, "layer_gap_is_direct": null, "layer_least_direct_gap_eV": 1.04, "layer_least_direct_gap_at": "Γ", "layer_band_gap_hse06_eV": 1.36, "layer_band_gap_with_spin_orbit_eV": 0.84, "layer_ionisation_energy_eV": [6.01, 5.98], "layer_electron_affinity_eV": [5.05, 5.01], "layer_step_in_vacuum_level_eV": 0.03, "layer_magnetic_order": "none", "layer_thickness_between_outermost_nuclei_Å": 3.16, "layer_strain_when_freed_percent": 0.0, "layer_spacing_in_the_crystal_Å": 6.23, "shortest_contact_between_layers_Å": 3.75}, "structure": {"free_layer": {"layer_group_in_its_standard_setting": "pm11", "cell": {"a": 3.722, "b": 6.443, "gamma": 90.0}, "columns": ["element", "x", "y", "height_Å"], "atoms": [["Hf", 0.5, 0.5869, 0.006], ["Hf", 0.0, 0.0822, 0.014], ["Se", 0.0, 0.75, -1.579], ["Se", 0.5, 0.2523, -1.566], ["Se", 0.0, 0.4176, 1.579], ["S", 0.5, 0.9182, 1.385]], "relaxed_in": "r²SCAN+rVV10"}, "bulk_crystal": {"cell": {"a": 3.722, "b": 6.443, "c": 12.455}, "sites": [["Hf", "2a", 0, 0.0803, 0], ["Hf", "2a", 0, 0.4147, 0.499], ["Se", "2a", 0, 0.4162, 0.1248], ["Se", "2a", 0, 0.7489, 0.8717], ["Se", "2a", 0, 0.7501, 0.3727], ["S", "2a", 0, 0.0838, 0.6103]], "relaxed_in": "r²SCAN+rVV10", "starting_structure": "a calculated one from the Open Quantum Materials Database"}}, "ground_state": {"method": "r²SCAN+rVV10", "program": "dft", "energy_above_hull_meV_per_atom": 6, "magnetic_order": "none"}, "notes_on_the_results": {"notes": ["The layer's gap comes out indirect, with its valence top at Γ and its conduction bottom at S, but by under 0.1 eV, too little for the method to settle.", "In HSE06, by the DFT code, at the same positions and without spin–orbit coupling or a dipole correction, the layer's gap is 1.36 eV, direct or nearly so. The crystal's gap in HSE06 is 1.28 eV.", "In the DFT code's r²SCAN+rVV10, with no dipole correction, the layer's gap is 0.84 eV with spin–orbit coupling and 0.97 eV without.", "The remaining notes are on the crystal's structure and ground state.", "At its size, the gap in r²SCAN+rVV10 is typically 20 to 40% too narrow, by our tests, and can be under half the real one."]}, "run_times": {"this_property": ["r²SCAN+rVV10 single point, 4 runs: from 12 s (6 atoms, 24 k-points, cell with vacuum) to 26 s (12 atoms, 135 k-points) on 4 vCPUs (AMD EPYC), summing to 63 s.", "r²SCAN+rVV10 single point, 6 runs (12 atoms, 135 k-points): 12 to 20 s each on 16 vCPUs (AMD EPYC), summing to 95 s.", "r²SCAN+rVV10 relaxation in a fixed cell, 3 runs (6 atoms, 45 k-points, cell with vacuum): from 8 s to 12 s (both of those: 4 steps) on 16 vCPUs (AMD EPYC), summing to 29 s.", "r²SCAN+rVV10 single point with band energies, 2 runs (6 atoms, 24 k-points, bands at 107 k-points, cell with vacuum): 14 s each on 16 vCPUs (AMD EPYC).", "r²SCAN+rVV10 single point with band energies, 2 runs (6 atoms, 24 k-points, bands at 20 k-points, cell with vacuum): 18 s each on 4 vCPUs (AMD EPYC).", "HSE06 single point with band energies (6 atoms, 50 k-points, bands at 3 k-points): 36 s on 32 vCPUs (Intel Xeon).", "HSE06 single point with band energies (12 atoms, 64 k-points, bands at 1 k-point): 55 s on 16 vCPUs (AMD EPYC).", "r²SCAN+rVV10+SOC single point with band energies, 2 runs (6 atoms, 30 k-points): 13 s (bands at 12 k-points) and 18 s (with a search for the band edges over many further k-points) on 16 vCPUs (AMD EPYC).", "Together these used 89 vCPU-minutes."]}}